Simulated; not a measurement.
{"material": "amorphous Hf₀.₉Sr₀.₁O₁.₉ on monolayer MoS₂", "family": "amorphous insulators on monolayer channels", "design": {"channel": "MoS2", "host": "Hf", "guest": "Sr", "share": 0.1, "nitrogen": 0}, "what": "one periodic stack of amorphous Hf₀.₉Sr₀.₁O₁.₉ and monolayer MoS₂, with two interfaces", "formula": "Hf34Mo12Sr4H8O76S24", "method": "A stack is periodic, with one perfect trigonal prismatic sheet of 12 formula units between the two faces of a film of the insulator. The film was melted and quenched alone by the learned potential PET-MAD, with every mass set to 25 u, and four hydrogens on each face, which extra anions balance (two H₂O in an oxide). Restraints kept it within 21 Å, the anions apart, and each hydrogen on an anion near its face. That potential, with D3's dispersion, laid the sheet on the film and set the stack's height. Then r²SCAN+rVV10 relaxed its atoms for up to about eight steps at Γ, and r²SCAN at one other k-point lined up the sheet and the film's middle by the potentials at their atoms. The insulator's edges are medians over 6 cells of the glass alone, which PET-MAD quenched and r²SCAN relaxed. They are from PBE0 with 1/ε∞ of exact exchange, in one snapshot of PET-MAD's zero-point and 300 K vibrations. The sheet is cut from the 2H crystal, as r²SCAN+rVV10 relaxes that. Its edges are the free sheet's in HSE06, each moved as spin–orbit coupling moves r²SCAN's. The code is our DFT code, but for the crystal, the spin–orbit shifts and the glass's ε∞, which are VASP's.", "check_against_measurements": {"summary": "This method failed its check, against 20 barriers for holes by photoemission on MoS₂ and WS₂ of one or more layers. A change of insulator was 1.31 eV off (root mean square), where 0.5 was allowed and predicting no change gives 1.28. The values were 1.0 eV off, and the worst, one each of TiO₂ and ZnO, 2.5 eV. Three changes of channel on silica were 0.95 eV off, against 0.57. Six conduction edges by internal photoemission were from 0.4 eV too low to 1.4 eV too high. These figures are from before hydrogen was tethered to the anions in the melt. The channel's gap, which the barrier for electrons subtracts, is unchecked, as are the density, the permittivity and the bonds.", "properties": {}}, "caveats": ["The barriers rest on the dipoles of the film's faces, which the potential and the assumed amount of hydrogen set, and the standard errors leave that out. The potential feels no long-range field, and nothing keeps a film unpolarised. So a stack's barriers are for the film's middle, between faces whose own can differ by 2 eV. An insulator that is grown on a sheet may meet it quite differently, and its screening of the sheet's gap isn't included.", "A stack has a gap if r²SCAN gives it over 0.3 eV at its one k-point. The others are averaged in, and the mean is unsound if they are the majority.", "By our own rule, a cell is partly crystallised if its cations' strongest Bragg peak is over half a perfect crystal's. Glassy ones have 0.15 to 0.4 of it, and some lie between.", "The hybrid's gaps of these glasses can miss those of real films by about 2 eV either way. Silica's is 9.9 eV against a measured 8.9 (Afanas'ev and Stesmans, 2000).", "The quick quench leaves defects in some films, such as molecules of water, or silicon with under four anions."], "against_photoemission": "This very pair wasn't compared. In the check's HfO₂ on multilayer MoS₂, the barrier for holes is 0.19 eV above the median of 2 series of measurements (whose values span 0.2 eV). This design may miss by another amount.", "this_stack": {"electron_barrier_ev": 2.604, "hole_barrier_ev": 1.438, "r2scan_gap_at_one_k_point_ev": 2.095}, "mean_of_all_stacks": {"electron_barrier_ev": 2.773, "hole_barrier_ev": 1.268, "percent_with_a_gap": 100.0}, "partly_crystallised": false, "strongest_bragg_peak_of_the_cations": 0.333, "closest_pair_across_without_hydrogen": {"atoms": "S–O", "angstrom": 2.86}, "hydrogens_on_no_anion": 0, "oxygens_with_two_or_more_hydrogens": 0, "quench_ps": 14.1, "structure_from_learned_potential": {"lattice_angstrom": [[11.0, 0.0, 0.0], [-5.5, 9.526, 0.0], [0.0, 0.0, 24.692]], "sites_fractional": [["Mo", 0.1677, 0.6849, 0.0602], ["S", 0.8359, 0.351, 0.9979], ["S", 0.835, 0.3511, 0.1235], ["Mo", 0.3341, 0.0172, 0.0599], ["S", 0.0015, 0.6844, 0.9971], ["S", 0.0013, 0.6845, 0.1232], ["Mo", 0.1675, 0.1827, 0.0604], ["S", 0.8345, 0.85, 0.997], ["S", 0.8339, 0.8492, 0.1232], ["Mo", 0.3337, 0.5161, 0.0599], ["S", 0.0013, 0.1833, 0.9976], ["S", 0.0014, 0.183, 0.1236], ["Mo", 0.5002, 0.8515, 0.0593], ["S", 0.1669, 0.5164, 0.9975], ["S", 0.1676, 0.5177, 0.1233], ["Mo", 0.5019, 0.3496, 0.0601], ["S", 0.1671, 0.017, 0.9973], ["S", 0.1677, 0.0166, 0.123], ["Mo", 0.668, 0.683, 0.0598], ["S", 0.3341, 0.3492, 0.9973], ["S", 0.335, 0.3505, 0.1231], ["Mo", 0.8349, 0.0163, 0.0604], ["S", 0.5001, 0.6825, 0.997], ["S", 0.4997, 0.686, 0.1213], ["Mo", 0.6681, 0.1846, 0.0606], ["S", 0.3337, 0.8509, 0.9967], ["S", 0.335, 0.8525, 0.1228], ["Mo", 0.8359, 0.5173, 0.06], ["S", 0.5017, 0.1835, 0.9971], ["S", 0.5004, 0.1833, 0.1233], ["Mo", 0.0009, 0.8501, 0.0602], ["S", 0.6683, 0.5162, 0.997], ["S", 0.6698, 0.5161, 0.1222], ["Mo", 0.0007, 0.3492, 0.0607], ["S", 0.6694, 0.0192, 0.9979], ["S", 0.6674, 0.0167, 0.1229], ["O", 0.888, 0.6777, 0.7487], ["O", 0.4279, 0.0666, 0.2899], ["O", 0.8816, 0.32, 0.7609], ["O", 0.7879, 0.7972, 0.8273], ["O", 0.8328, 0.7834, 0.398], ["O", 0.1799, 0.4268, 0.5488], ["Hf", 0.7424, 0.3432, 0.3418], ["O", 0.5612, 0.7054, 0.6169], ["O", 0.5562, 0.581, 0.3426], ["Sr", 0.0334, 0.5516, 0.5387], ["O", 0.6147, 0.8872, 0.4112], ["O", 0.1726, 0.9187, 0.675], ["Hf", 0.3381, 0.4856, 0.7439], ["O", 0.3957, 0.3554, 0.7905], ["O", 0.7005, 0.8482, 0.7365], ["O", 0.0492, 0.0452, 0.7556], ["O", 0.5781, 0.6, 0.2171], ["O", 0.2656, 0.9741, 0.5713], ["O", 0.3175, 0.3967, 0.6185], ["O", 0.6951, 0.551, 0.6113], ["Hf", 0.6605, 0.6727, 0.5529], ["Hf", 0.8314, 0.321, 0.6793], ["O", 0.7183, 0.4091, 0.4161], ["O", 0.1992, 0.345, 0.4263], ["Hf", 0.4939, 0.3855, 0.622], ["O", 0.6282, 0.337, 0.2786], ["Hf", 0.8524, 0.6222, 0.669], ["O", 0.6808, 0.187, 0.6254], ["O", 0.4708, 0.4573, 0.4364], ["Hf", 0.0892, 0.2784, 0.6205], ["Hf", 0.685, 0.8182, 0.3467], ["O", 0.2334, 0.9842, 0.4328], ["Hf", 0.7908, 0.1149, 0.4029], ["O", 0.2629, 0.2574, 0.5086], ["Hf", 0.3654, 0.404, 0.3642], ["Hf", 0.8985, 0.8601, 0.4771], ["O", 0.7678, 0.3691, 0.5245], ["Hf", 0.214, 0.1091, 0.7015], ["Hf", 0.0905, 0.4432, 0.3936], ["Hf", 0.4047, 0.0885, 0.3817], ["Hf", 0.6091, 0.3862, 0.4892], ["O", 0.9196, 0.1842, 0.6813], ["O", 0.1524, 0.4086, 0.7865], ["O", 0.6051, 0.1512, 0.7305], ["Hf", 0.3402, 0.4726, 0.4879], ["O", 0.9395, 0.157, 0.5584], ["Hf", 0.3981, 0.867, 0.2917], ["O", 0.0171, 0.7417, 0.4668], ["O", 0.7793, 0.7579, 0.2824], ["O", 0.0763, 0.0088, 0.517], ["Hf", 0.5399, 0.3075, 0.7459], ["O", 0.7109, 0.4125, 0.6914], ["O", 0.887, 0.829, 0.666], ["O", 0.4891, 0.448, 0.7018], ["O", 0.3437, 0.2162, 0.3582], ["O", 0.6208, 0.8413, 0.8924], ["O", 0.5737, 0.9906, 0.565], ["Hf", 0.0045, 0.2196, 0.7585], ["O", 0.4548, 0.6698, 0.5215], ["O", 0.8121, 0.0179, 0.3394], ["Hf", 0.2038, 0.7734, 0.4322], ["O", 0.9008, 0.3067, 0.3527], ["O", 0.9568, 0.2978, 0.4545], ["O", 0.8755, 0.795, 0.5592], ["O", 0.9259, 0.0446, 0.4419], ["Sr", 0.6959, 0.9414, 0.651], ["O", 0.1811, 0.2829, 0.7038], ["O", 0.5329, 0.8018, 0.2957], ["O", 0.5342, 0.9634, 0.8062], ["O", 0.9928, 0.5423, 0.6902], ["O", 0.9469, 0.3616, 0.6084], ["O", 0.4079, 0.3881, 0.2775], ["Sr", 0.0272, 0.5633, 0.7882], ["O", 0.284, 0.5865, 0.6818], ["Hf", 0.71, 0.1769, 0.8077], ["O", 0.7423, 0.6075, 0.483], ["O", 0.8321, 0.0832, 0.8015], ["O", 0.2698, 0.7322, 0.2454], ["Hf", 0.639, 0.5299, 0.2817], ["O", 0.6524, 0.3313, 0.8089], ["Hf", 0.0548, 0.9062, 0.5997], ["O", 0.3144, 0.8643, 0.3638], ["Hf", 0.8784, 0.8524, 0.7499], ["O", 0.4727, 0.1975, 0.4544], ["O", 0.7458, 0.213, 0.8861], ["O", 0.417, 0.1945, 0.6618], ["Hf", 0.1861, 0.7222, 0.6679], ["O", 0.7007, 0.0947, 0.4793], ["O", 0.4203, 0.9121, 0.6687], ["Hf", 0.2974, 0.0948, 0.5037], ["O", 0.4875, 0.2306, 0.5591], ["O", 0.3491, 0.1031, 0.7602], ["Hf", 0.7723, 0.2019, 0.5502], ["O", 0.2336, 0.7709, 0.7503], ["Hf", 0.612, 0.8272, 0.8126], ["O", 0.6201, 0.146, 0.3726], ["O", 0.369, 0.8744, 0.4802], ["O", 0.8105, 0.5562, 0.329], ["O", 0.249, 0.6981, 0.594], ["O", 0.0194, 0.7038, 0.6159], ["Hf", 0.407, 0.9609, 0.747], ["O", 0.2212, 0.5915, 0.4512], ["Hf", 0.8592, 0.617, 0.4091], ["O", 0.2342, 0.4726, 0.336], ["Sr", 0.3369, 0.5589, 0.2406], ["O", 0.7195, 0.8486, 0.507], ["Hf", 0.5525, 0.8847, 0.4894], ["O", 0.4486, 0.652, 0.79], ["Hf", 0.0568, 0.199, 0.4889], ["Hf", 0.4601, 0.0597, 0.6091], ["O", 0.1088, 0.1016, 0.6279], ["O", 0.0343, 0.597, 0.3893], ["Hf", 0.3544, 0.599, 0.6033], ["O", 0.5042, 0.4672, 0.5402], ["H", 0.6484, 0.6956, 0.2092], ["H", 0.4986, 0.1607, 0.2768], ["H", 0.3823, 0.2918, 0.271], ["H", 0.8763, 0.7897, 0.2898], ["H", 0.8149, 0.8189, 0.8647], ["H", 0.7119, 0.2677, 0.904], ["H", 0.3688, 0.3252, 0.8271], ["H", 0.611, 0.9103, 0.9128]]}, "structure_after_r2scan": {"lattice_angstrom": [[11.0, 0.0, 0.0], [-5.5, 9.526, 0.0], [0.0, 0.0, 24.692]], "sites_fractional": [["Mo", 0.1776, 0.7089, 0.0596], ["S", 0.8444, 0.3745, 0.996], ["S", 0.8439, 0.3754, 0.1227], ["Mo", 0.3438, 0.0417, 0.0591], ["S", 0.0117, 0.7092, 0.9958], ["S", 0.0104, 0.7081, 0.1226], ["Mo", 0.1768, 0.2081, 0.0595], ["S", 0.8433, 0.8747, 0.9961], ["S", 0.8431, 0.8738, 0.1228], ["Mo", 0.3437, 0.5414, 0.0597], ["S", 0.0099, 0.2075, 0.9963], ["S", 0.0103, 0.2078, 0.123], ["Mo", 0.5098, 0.8752, 0.0591], ["S", 0.1771, 0.5415, 0.9965], ["S", 0.1766, 0.5413, 0.123], ["Mo", 0.5109, 0.3751, 0.0594], ["S", 0.1766, 0.0417, 0.9961], ["S", 0.1771, 0.0413, 0.1226], ["Mo", 0.6766, 0.7078, 0.0592], ["S", 0.3437, 0.375, 0.9963], ["S", 0.3439, 0.3745, 0.1229], ["Mo", 0.8434, 0.041, 0.0598], ["S", 0.5091, 0.7072, 0.9962], ["S", 0.51, 0.7102, 0.1221], ["Mo", 0.6774, 0.2086, 0.0596], ["S", 0.3435, 0.8749, 0.9958], ["S", 0.3439, 0.876, 0.1226], ["Mo", 0.8449, 0.5417, 0.0586], ["S", 0.511, 0.2086, 0.9961], ["S", 0.5102, 0.2082, 0.1227], ["Mo", 0.0102, 0.8747, 0.0594], ["S", 0.6771, 0.5416, 0.9956], ["S", 0.6797, 0.5412, 0.1215], ["Mo", 0.0101, 0.3742, 0.0596], ["S", 0.6773, 0.0419, 0.9971], ["S", 0.6764, 0.0414, 0.1231], ["O", 0.8809, 0.67, 0.7483], ["O", 0.4186, 0.0613, 0.2889], ["O", 0.8843, 0.3172, 0.76], ["O", 0.7959, 0.7979, 0.8278], ["O", 0.8209, 0.7719, 0.3975], ["O", 0.1433, 0.3737, 0.5405], ["Hf", 0.7396, 0.3342, 0.3408], ["O", 0.5836, 0.7141, 0.6186], ["O", 0.5454, 0.5699, 0.3445], ["Sr", 0.0344, 0.5436, 0.5384], ["O", 0.5979, 0.8688, 0.4112], ["O", 0.1668, 0.9142, 0.6754], ["Hf", 0.3417, 0.4832, 0.7476], ["O", 0.4022, 0.3524, 0.7912], ["O", 0.7079, 0.8525, 0.7365], ["O", 0.0512, 0.0449, 0.7545], ["O", 0.5602, 0.5841, 0.2174], ["O", 0.2654, 0.964, 0.5734], ["O", 0.3234, 0.415, 0.6104], ["O", 0.6945, 0.5432, 0.6114], ["Hf", 0.6599, 0.6628, 0.5507], ["Hf", 0.8332, 0.3168, 0.6783], ["O", 0.7133, 0.3979, 0.4151], ["O", 0.1961, 0.3395, 0.4322], ["Hf", 0.4942, 0.3807, 0.6216], ["O", 0.6183, 0.3253, 0.2791], ["Hf", 0.8511, 0.6179, 0.6684], ["O", 0.6854, 0.1807, 0.6239], ["O", 0.4658, 0.4484, 0.4402], ["Hf", 0.0867, 0.2748, 0.6188], ["Hf", 0.6728, 0.8059, 0.3477], ["O", 0.2271, 0.9754, 0.43], ["Hf", 0.7857, 0.1051, 0.4034], ["O", 0.2667, 0.2374, 0.5101], ["Hf", 0.358, 0.3962, 0.3695], ["Hf", 0.8932, 0.8527, 0.4757], ["O", 0.7702, 0.3604, 0.5232], ["Hf", 0.2144, 0.1072, 0.7002], ["Hf", 0.0817, 0.4338, 0.3987], ["Hf", 0.4004, 0.0799, 0.3804], ["Hf", 0.6085, 0.3712, 0.4887], ["O", 0.9223, 0.1811, 0.6816], ["O", 0.1561, 0.4035, 0.788], ["O", 0.6041, 0.147, 0.7296], ["Hf", 0.3387, 0.4496, 0.498], ["O", 0.9214, 0.1323, 0.5617], ["Hf", 0.394, 0.8638, 0.2899], ["O", 0.01, 0.7371, 0.4644], ["O", 0.7637, 0.7426, 0.2814], ["O", 0.0752, 0.9965, 0.5163], ["Hf", 0.5416, 0.3034, 0.7453], ["O", 0.7102, 0.4067, 0.6904], ["O", 0.8892, 0.8274, 0.666], ["O", 0.4852, 0.4436, 0.6996], ["O", 0.3401, 0.211, 0.3614], ["O", 0.6375, 0.8632, 0.8925], ["O", 0.5713, 0.9766, 0.5656], ["Hf", 0.0076, 0.2176, 0.7585], ["O", 0.4466, 0.6533, 0.5273], ["O", 0.803, 0.0053, 0.3402], ["Hf", 0.1942, 0.7644, 0.43], ["O", 0.8965, 0.2964, 0.3547], ["O", 0.9442, 0.2785, 0.4563], ["O", 0.8701, 0.7942, 0.5597], ["O", 0.9177, 0.0341, 0.443], ["Sr", 0.7364, 0.9476, 0.6444], ["O", 0.1872, 0.2857, 0.7011], ["O", 0.5215, 0.7891, 0.2951], ["O", 0.5365, 0.9573, 0.8034], ["O", 0.992, 0.5409, 0.6905], ["O", 0.9549, 0.3615, 0.6101], ["O", 0.3947, 0.376, 0.2808], ["Sr", 0.0222, 0.5613, 0.7887], ["O", 0.2993, 0.5958, 0.6894], ["Hf", 0.7094, 0.1707, 0.8055], ["O", 0.7401, 0.5961, 0.4832], ["O", 0.837, 0.084, 0.8027], ["O", 0.2638, 0.7286, 0.2442], ["Hf", 0.6247, 0.516, 0.2827], ["O", 0.6558, 0.3271, 0.8078], ["Hf", 0.0544, 0.9027, 0.5981], ["O", 0.3119, 0.8549, 0.3626], ["Hf", 0.8818, 0.8502, 0.7496], ["O", 0.4717, 0.1837, 0.4535], ["O", 0.722, 0.1864, 0.8861], ["O", 0.4176, 0.1905, 0.6604], ["Hf", 0.1829, 0.7231, 0.6682], ["O", 0.6846, 0.0782, 0.478], ["O", 0.41, 0.903, 0.6685], ["Hf", 0.2976, 0.074, 0.5026], ["O", 0.4917, 0.2173, 0.5576], ["O", 0.3494, 0.0998, 0.7586], ["Hf", 0.7677, 0.1874, 0.5468], ["O", 0.2286, 0.7693, 0.7512], ["Hf", 0.6192, 0.8274, 0.8127], ["O", 0.6156, 0.1371, 0.3708], ["O", 0.3595, 0.87, 0.4808], ["O", 0.7989, 0.5455, 0.3288], ["O", 0.2437, 0.6808, 0.5969], ["O", 0.0176, 0.7008, 0.6149], ["Hf", 0.405, 0.955, 0.7466], ["O", 0.1993, 0.5858, 0.4559], ["Hf", 0.8509, 0.6077, 0.4082], ["O", 0.2262, 0.4656, 0.3416], ["Sr", 0.3268, 0.5514, 0.2478], ["O", 0.7075, 0.8318, 0.5036], ["Hf", 0.54, 0.8689, 0.4895], ["O", 0.4589, 0.6461, 0.7947], ["Hf", 0.0566, 0.1877, 0.4918], ["Hf", 0.4653, 0.0544, 0.6091], ["O", 0.1105, 0.0995, 0.6262], ["O", 0.0255, 0.5876, 0.3872], ["Hf", 0.379, 0.6198, 0.6143], ["O", 0.5096, 0.453, 0.5408], ["H", 0.6302, 0.6809, 0.211], ["H", 0.4899, 0.157, 0.2767], ["H", 0.3663, 0.2784, 0.2755], ["H", 0.8609, 0.7737, 0.2887], ["H", 0.8219, 0.8195, 0.8652], ["H", 0.6787, 0.2335, 0.9033], ["H", 0.3761, 0.3192, 0.8277], ["H", 0.6589, 0.9553, 0.9046]]}, "definitions": "The barrier for holes is the channel's valence edge less the insulator's, and that for electrons is the insulator's conduction edge less the channel's. By our own rule, the glass's valence edge passes over one filled level for every 20 anions, which in oxides usually puts it 0.2 to 0.7 eV under the highest, and with nitrogen can put it further. Its conduction edge passes over up to as many empty levels that are spread over fewer than ten atoms.", "run_times": ["r²SCAN and HSE06 on the channel in our DFT code, 2 runs (3 to 12 atoms): 8 to 30 s each on 16 vCPUs (AMD EPYC, Intel Xeon).", "melt, quench and vibrations of the glass with PET-MAD, 6 runs (99 atoms): 795 to 2,281 s each on 4 vCPUs (AMD EPYC, Intel Xeon).", "r²SCAN relaxation of the glass in our DFT code, 6 runs (99 atoms): 167 to 501 s each on 16 vCPUs (AMD EPYC, Intel Xeon).", "levels of the glass in our DFT code, once with HSE06 and twice with dielectric-dependent PBE0, 6 runs (99 atoms): 521 to 1,054 s each on 16 vCPUs (AMD EPYC).", "melt and quench of the film with PET-MAD, 16 runs (122 atoms): 1,901 to 2,333 s each on 4 vCPUs (AMD EPYC).", "relaxation of the sheet on the film with PET-MAD and D3, 16 runs (158 atoms): 383 to 559 s each on 4 vCPUs (AMD EPYC).", "r²SCAN+rVV10 relaxation of the stack in our DFT code, 15 runs (158 atoms): 84 to 326 s each on 16 vCPUs (AMD EPYC, Intel Xeon).", "r²SCAN+rVV10 relaxation of the stack in our DFT code, with no result as it stopped with an error, 2 runs: 316 to 386 s each on 16 vCPUs (AMD EPYC, Intel Xeon)."]}